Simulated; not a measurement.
{"formula": "Nb2WAu", "space_group": "Cmmm", "property": "plasma frequency and Fermi velocity", "method": {"name": "r²SCAN", "program": "The DFT code and BoltzTraP2 26.3.1", "known_error": "In our tests on 28 metals, its plasma frequencies missed the measured ones by 13% in the median and were mostly too high, most of all in the magnets Fe and FeSn, at 1.7 and 2.6 times the measured."}, "notes": ["BoltzTraP2 interpolated the bands from 1263 irreducible k-points. The sums over the Fermi surface are at 300 K, without spin–orbit coupling. The plasma frequency is Drude's, unscreened. All electrons are taken to have one mean free path λ, which isn't calculated. Correlations that make electrons heavier are left out."], "values": {"plasma_frequency_eV": 5.68, "rms_fermi_velocity_1e5_m_per_s": 5.96, "resistivity_times_mean_free_path_1e-16_ohm_m2": 9.86, "lowest_plasma_frequency_eV": 4.48, "highest_plasma_frequency_eV": 6.35, "resistivity_times_mean_free_path_along_best_axis_1e-16_ohm_m2": 8.21, "resistivity_times_mean_free_path_along_worst_axis_1e-16_ohm_m2": 15.2}, "structure": {"cell": {"a": 3.335, "b": 4.42, "c": 9.284}, "sites": [["Nb", "4k", 0, 0, 0.2463], ["W", "2b", 0.5, 0, 0], ["Au", "2c", 0.5, 0, 0.5]], "relaxed_in": "r²SCAN", "starting_structure": "a calculated one from the Alexandria database"}, "ground_state": {"method": "r²SCAN", "program": "dft", "energy_above_hull_meV_per_atom": 54, "magnetic_order": "none"}, "notes_on_the_results": {"notes": ["The plasma frequency is 6.35 eV along b, 6.04 along a and 4.48 along c, with a root mean square of 5.68. On their own k-mesh, these sums have 0.59 states per eV and atom at the Fermi level.", "The resistivity times λ is 8.21 × 10⁻¹⁶ Ω m² along b, 8.56 along a and 15.2 along c, with a harmonic mean of 9.86."]}, "run_times": {"this_property": ["r²SCAN single point with band energies, 4 runs (4 atoms, 648 k-points): from 16 s to 21 s (both of those: bands at 320 k-points) on 4 vCPUs (Intel Xeon), summing to 74 s.", "r²SCAN single point with band energies (4 atoms, 648 k-points, bands at 1,263 k-points): 16 s on 16 vCPUs (Intel Xeon).", "BoltzTraP2, band interpolation and Boltzmann transport, 3 runs (4 atoms, 5 bands): from 11 s (500 irreducible k-points) to 17 s (1,263 irreducible k-points) on 4 vCPUs (AMD EPYC), summing to 40 s.", "Together these used 12 vCPU-minutes."]}}